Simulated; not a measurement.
{"formula": "SrFeAl3", "space_group": "Pm-3m", "property": "magnetocrystalline anisotropy and orbital moments", "method": {"name": "r²SCAN with spin–orbit coupling, by second variation with a local stand-in for r²SCAN's exchange–correlation kernel in the spins' response", "program": "dft", "known_error": "We haven't tested its orbital moments against measurements."}, "notes": ["Orbital moments are means over a site's atoms, within atomic spheres, in second variation, and positive where parallel to the atom's spin.", "The finest k-mesh has 500 points, with 65 empty bands and a smearing of 0.1 eV.", "The remaining notes are on the crystal's structure and ground state.", "r²SCAN puts the magnetic metals Cr, Fe and Co too low in energy beside many of their compounds, so one that has been made can seem unstable, most of all where that element is among its competing phases.", "r²SCAN can give a metal moments that are too large, or that the real one lacks, and can choose the wrong order."], "values": {"anisotropy_constant_MJ_per_m3": null, "spin_magnetisation_T": 0.11, "orbital_moments_μB": {"spins along a": {"Fe": 0.016}}}, "structure": {"cell": {"a": 4.622}, "sites": [["Sr", "1a", 0, 0, 0], ["Fe", "1b", 0.5, 0.5, 0.5], ["Al", "3c", 0, 0.5, 0.5]], "relaxed_in": "r²SCAN", "starting_structure": "a calculated one from the Alexandria database"}, "ground_state": {"method": "r²SCAN", "program": "dft", "energy_above_hull_meV_per_atom": 96, "magnetic_order": "ferromagnetic"}, "notes_on_the_results": {"notes": ["Spin–orbit coupling is added to the collinear state by second variation. In r²SCAN the spin moments within atomic spheres are Sr 0.06, Fe 0.95, Al −0.03 μB.", "The crystal and its order are cubic, so to second order in the coupling no direction is favoured. The fourth-order constant that is left isn't calculated. In a metal it is usually some hundredths of a MJ/m³, but can be much more where an atom has a large orbital moment."]}, "run_times": {"this_property": ["r²SCAN single point with force-theorem magnetic anisotropy (5 atoms, 500 k-points, spin-polarised): 14 s on 4 vCPUs (AMD EPYC)."]}}